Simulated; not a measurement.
{"formula": "AlCr4Se8", "space_group": "F-43m", "property": "magnetic ground state among collinear orders", "method": {"name": "r²SCAN", "program": "dft", "known_error": "On metals of V to Ni other than oxides and halides in our tests, it told rightly whether a magnet has a net moment or is an antiferromagnet in 82 of 96, made strong magnets' net moments 14% too large on average, and gave moments to 13 of 22 that have no magnetic order. Its competing phases and elements may have used one too. Put on one zero, their energies agreed within 0.13 meV per atom in nine of ten, but about one magnetic run in fifty ended in another state."}, "notes": ["The moments are spins alone, and a site's is that within a sphere whose radius is about 0.4 of its atom's shortest bond.", "A label such as Se1 counts that element's sites, in the structure's order.", "The polarisation is averaged over about 0.1 eV.", "Without a U, r²SCAN can turn an insulating sulfide or selenide with moments into a metal, as r²SCAN did GaV₄S₈ in our tests, though most such metals had no gap in HSE06 either.", "r²SCAN can give a metal moments that are too large, or that the real one lacks, and can choose the wrong order."], "caution": "Some of these results are doubtful; see the notes after them.", "values": {"magnetic_order": "ferromagnetic", "kind_of_order_is_decided_in_this_method": true, "net_moment_μB_per_formula_unit": 11.0, "magnetisation_T": 0.45, "site_moments_μB": {"Cr": 2.85, "Se1": -0.11, "Se2": -0.19}, "spin_polarisation_at_fermi_level_percent": 100, "whole_band_gap_of_the_insulating_spin_eV": 1.22, "list_of_orders": [{"order": "parallel spins", "energy_meV_per_magnetic_atom": 0}, {"order": "spins opposed in none of the Cr–Cr pairs at 3.46 Å, half at 3.90 Å and half at 6.38 Å", "energy_meV_per_magnetic_atom": 19.6}, {"order": "spins opposed in none of the Cr–Cr pairs at 3.46 Å, 2/3 at 3.90 Å and 2/3 at 6.38 Å", "energy_meV_per_magnetic_atom": 25}, {"order": "spins opposed in 2/3 of the Cr–Cr pairs at 3.46 Å, none at 3.90 Å and 2/3 at 6.38 Å", "energy_meV_per_magnetic_atom": 42}]}, "structure": {"cell": {"a": 10.41}, "sites": [["Al", "4a", 0, 0, 0], ["Cr", "16e", 0.3824, 0.3824, 0.3824], ["Se", "16e", 0.1334, 0.1334, 0.1334], ["Se", "16e", 0.6201, 0.6201, 0.6201]], "relaxed_in": "r²SCAN", "starting_structure": "a calculated one, made by putting other elements into a structure from the Materials Project or the Crystallography Open Database and relaxing it with the learned potential PET-OMat"}, "ground_state": {"method": "r²SCAN", "program": "dft", "energy_above_hull_meV_per_atom": 11}, "notes_on_the_results": {"notes": ["By their coarse meshes of k-points, the list's energies can be several meV off.", "This is the lowest state found from 15 collinear starts. The list's distances and energies, per Cr, are from rougher runs with fewer k-points, on the structure relaxed from parallel spins. With the two compared states relaxed and with the full k-points, the best other state lies 14.8 meV per Cr higher. The list leaves out further states, from +61 up.", "The ground state's Fermi level lies about 0.1 eV below a gap of about 0.7 eV, with 1 hole between them for every 13 atoms. It is a half-metal, with its gap in the minority spin."]}}